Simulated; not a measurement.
{"formula": "Cs2KRh(CN)6", "space_group": "P2_1/c", "property": "Bader charges", "method": {"name": "r²SCAN, with Bader's analysis of the density", "program": "our DFT code", "known_error": "In our tests on over 100 crystals, our DFT code's and VASP's mean charges of an element differed by 0.01 e in the median, and by about 0.3 e at most, in perchlorates, where our DFT code's match a calculation with all the electrons."}, "notes": ["A Bader charge is not an oxidation state: in a salt it's usually smaller, and in an alloy it also counts how the atoms share the space.", "Our own script averages the atoms' charges, and gives any maximum of the density on a bond between two like atoms of a non-metal or metalloid to those atoms.", "The remaining notes are on the crystal's structure and ground state.", "The gap in r²SCAN is typically 20 to 30% too narrow, by our tests."], "structure": {"cell": {"a": 7.743, "b": 8.266, "c": 13.511, "beta": 124.11}, "sites": [["Cs", "4e", 0.2218, 0.0742, 0.7473], ["K", "2a", 0, 0, 0], ["Rh", "2d", 0.5, 0, 0.5], ["C", "4e", 0.2539, 0.1312, 0.4653], ["C", "4e", 0.3272, 0.7021, 0.955], ["C", "4e", 0.41, 0.0261, 0.3299], ["N", "4e", 0.1084, 0.2056, 0.4426], ["N", "4e", 0.2241, 0.6824, 0.4276], ["N", "4e", 0.3589, 0.0448, 0.2317]], "relaxed_in": "r²SCAN", "starting_structure": "a calculated one from the Open Quantum Materials Database"}, "values": {"mean_charges_e": {"Cs": 0.91, "K": 0.89, "Rh": 0.99, "C": 0.86, "N": -1.47}, "mean_basin_volumes_Å3": {"Cs": 40.3, "K": 21.0, "Rh": 12.7, "C": 11.5, "N": 24.7}}, "ground_state": {"method": "r²SCAN", "program": "our DFT code", "energy_above_hull_meV_per_atom": 1, "magnetic_order": "none"}, "notes_on_the_results": {"notes": ["The basins leave out 8% of the cell, where the density is under 0.001 electrons per bohr³."]}, "run_times": {"this_property": ["Our DFT code, r²SCAN single point with Bader charges (32 atoms, 60 k-points): 24 s on 16 vCPUs (AMD EPYC)."]}}